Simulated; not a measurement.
{"formula": "CdBeS2", "space_group": "I-42d", "property": "Seebeck coefficient against doping and temperature", "of": {"carriers": "electrons"}, "method": {"name": "Boltzmann equation at a constant relaxation time, on HSE06's bands with spin–orbit coupling, as our own script fitted them to its levels and r²SCAN's", "program": "The DFT code and BoltzTraP2 26.3.1", "known_error": "In our only tests with gaps over 1 eV in r²SCAN, on three oxides and TiCoSb, whose gaps reach 2.2 eV, it fell short of all 14 measured coefficients, typically by a third."}, "notes": ["BoltzTraP2 interpolated the bands from 165 k-points that symmetry leaves distinct, and misses further points near the edges by about 1 meV.", "Each mass is that of one parabolic band with as many electrons and the same conductivity or Seebeck coefficient.", "The values without an axis are for grains of all orientations side by side.", "While one sign of carrier conducts, the coefficient depends on how the relaxation time changes with energy, and not on its length. The second set of values has scattering in proportion to the density of states, which in doped crystals missed measurements by more, nearly always falling short, and sometimes had the wrong sign.", "Doping only moves the Fermi level in the static crystal's bands, which is crude at 10²¹ per cm³. Phonon drag and polarons are left out, and whether the crystal can be so doped or so heated isn't calculated.", "The remaining notes are on the crystal's structure and ground state.", "The gap in r²SCAN is typically 20 to 30% too narrow, by our tests."], "caution": "Some of these results are doubtful; see the notes after them.", "structure": {"cell": {"a": 5.47, "c": 10.183}, "sites": [["Cd", "4a", 0, 0, 0], ["Be", "4b", 0, 0, 0.5], ["S", "8d", 0.3137, 0.25, 0.125]], "relaxed_in": "r²SCAN", "starting_structure": "a calculated one from the Alexandria database"}, "values": {"net_doping_per_cm3": [1e+18, 1e+19, 1e+20, 1e+21], "seebeck_coefficient_microvolt_per_K": {"300 K": [-330, -149, -42, null], "600 K": [-422, -230, -83, null], "900 K": [-479, -285, -122, null]}, "seebeck_coefficient_with_scattering_by_density_of_states_microvolt_per_K": {"300 K": [-279, -108, -18, null], "600 K": [-367, -178, -39, null], "900 K": [-418, -225, -62, null]}, "seebeck_coefficient_by_axis_microvolt_per_K": {"a": {"300 K": [-331, -150, -42, null], "600 K": [-423, -231, -84, null], "900 K": [-481, -287, -124, null]}, "c": {"300 K": [-329, -148, -40, null], "600 K": [-419, -228, -79, null], "900 K": [-475, -280, -116, null]}}, "conductivity_over_relaxation_time_1e18_per_ohm_m_s": {"300 K": [0.097, 0.94, 7.9, null], "600 K": [0.091, 0.89, 7.7, null], "900 K": [0.084, 0.83, 7.3, null]}, "conductivity_over_relaxation_time_by_axis_1e18_per_ohm_m_s": {"a": {"300 K": [0.1, 1.0, 8.5, null], "600 K": [0.097, 0.95, 8.3, null], "900 K": [0.09, 0.89, 8.0, null]}, "c": {"300 K": [0.086, 0.83, 6.7, null], "600 K": [0.079, 0.77, 6.4, null], "900 K": [0.072, 0.71, 6.1, null]}}, "fermi_level_above_the_conduction_band_bottom_eV": {"300 K": [-0.03, 0.05, 0.25, null], "600 K": [-0.12, 0.01, 0.24, null], "900 K": [-0.24, -0.05, 0.21, null]}, "conductivity_mass_in_electron_masses": {"300 K": [0.29, 0.3, 0.36, null], "600 K": [0.31, 0.32, 0.37, null], "900 K": [0.33, 0.34, 0.38, null]}, "seebeck_mass_in_electron_masses": {"300 K": [0.28, 0.28, 0.3, null], "600 K": [0.29, 0.29, 0.31, null], "900 K": [0.3, 0.3, 0.33, null]}, "highest_power_factor_over_relaxation_time_1e10_W_per_m_K2_s": {"300 K": 2.1, "600 K": 5.9, "900 K": 13}, "doping_at_that_power_factor_per_cm3": {"300 K": 1e+19, "600 K": 4e+20, "900 K": 4e+20}, "seebeck_coefficient_at_that_power_factor_microvolt_per_K": {"300 K": -137, "600 K": -51, "900 K": -75}, "with_a_coefficient_of_at_least_100_microvolt_per_K": {"highest_power_factor_over_relaxation_time_1e10_W_per_m_K2_s": {"600 K": 5.8, "900 K": 11}, "doping_at_that_power_factor_per_cm3": {"600 K": 4e+19, "900 K": 2e+20}, "seebeck_coefficient_at_that_power_factor_microvolt_per_K": {"600 K": -136, "900 K": -101}}, "gap_of_these_bands_eV": 3.52}, "ground_state": {"method": "r²SCAN", "program": "dft", "energy_above_hull_meV_per_atom": 36, "magnetic_order": "none"}, "notes_on_the_results": {"notes": ["The bands are r²SCAN's, corrected by a fit to HSE06's own levels at 56 k-points. Near the edges the fit misses a point that is left out of it by about 3 meV, on average.", "The bands have a gap of 3.52 eV, against a gap of 2.96 eV in r²SCAN with spin–orbit coupling.", "Within 0.3 eV of their bottom, the conduction bands have minima at Γ (one valley).", "A null Seebeck coefficient at one doping is where the Fermi level would lie over 0.5 eV beyond the gap, which wasn't calculated.", "The highest power factor is sought among the dopings of 10¹⁷ to 10²¹ per cm³ that give the coefficient the carriers' own sign, and leave the Fermi level within 0.5 eV of the gap. At 600 and 900 K it is still rising at one of those limits. At 600 and 900 K its coefficient is under 100 μV/K in size, so the carriers' own conduction of heat would leave a poor thermoelectric."]}, "run_times": {"this_property": ["r²SCAN+SOC single point with band energies, 3 runs (8 atoms, 75 k-points): from 8 s (bands at 30 k-points) to 14 s (bands at 77 k-points) on 16 vCPUs (AMD EPYC), summing to 35 s.", "r²SCAN+SOC single point with band energies, 2 runs (8 atoms, 75 k-points): 11 s (bands at 4 k-points) and 12 s (bands at 8 k-points) on 4 vCPUs (AMD EPYC).", "Gaussian-process model of a hybrid's correction to the bands, 3 runs: 2 s each on 4 vCPUs (AMD EPYC), summing to 6 s.", "HSE06+SOC single point with band energies, 2 runs (8 atoms, 32 k-points, light settings): 59 s (bands at 20 k-points) and 1.7 min (bands at 28 k-points) on 16 vCPUs (AMD EPYC).", "BoltzTraP2, band interpolation and Boltzmann transport (8 atoms, 12 bands, 165 irreducible k-points): 8 s on 4 vCPUs (AMD EPYC).", "BoltzTraP2, band interpolation and search for valleys (8 atoms, 12 bands, 165 irreducible k-points): 4 s on 4 vCPUs (AMD EPYC).", "Together these used 54 vCPU-minutes."]}}